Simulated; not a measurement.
{"material": "Fm-3m SrF₂(110) on I4₁/amd Mo₂N(001)", "what": "A dielectric film's permittivity, and the inverse capacitance of its ideal interface, calculated in r²SCAN+rVV10", "check_against_measurements": "The interface capacitance from this method failed its check against measurements, so it is only an ideal, abrupt interface's and shouldn't be taken for a real device's. On six measured capacitors it did worse than guessing, being about 60 m²/F too low for two of amorphous Al₂O₃, for which sapphire stood in, and from 7 too low to 9 too high for the others. The permittivities were far better than guessing, but also missed the bars that were set beforehand: the static one through a few crystals with soft modes, and the electronic one narrowly.", "cell": {"method": "Both lattices are from r²SCAN+rVV10 in VASP, and the electrode is strained to fit the film. This is the pair's smallest fit, whose faces needn't be those that would grow. The learned potential PET-MAD, with D3's dispersion, relaxed 32 placings and chose the endings and how the two lie. r²SCAN+rVV10 in our DFT code then relaxed the stack to 0.01 eV/Å, within any symmetry that it nearly had, and with the electrode's last 3 Å held where that potential left it. The DFT runs have no spin. It wasn't searched for unstable modes, and nothing tests whether the two would react.", "film": {"bulk_lattice_lengths_A": [5.774, 5.774, 5.774], "atoms": 99, "thickness_between_outer_atoms_A": 20.7, "plane_at_the_interface_before_relaxing": "3 Sr and 6 F"}, "electrode": {"bulk_lattice_lengths_A": [4.255, 4.255, 7.913], "atoms": 72, "thickness_between_outer_atoms_A": 10.7, "plane_at_the_interface_before_relaxing": "8 Mo and 4 N", "strain_in_the_plane": "+1.8% and −4.0%"}, "shortest_distance_across": "2.35 Å, from the electrode's Mo to the film's F"}, "definitions": "The permittivity is along the film's normal. For a film of thickness t, 1/C per area is t/(ε ε₀) plus this one interface's inverse capacitance, and a capacitor's other interface adds its own. t counts from where the film would begin if all its atoms had the density of its middle, and each Å by which that plane is moved into the film adds 11.29/ε m²/F. A negative value only means that the film acts thinner than t. The added oxide thickness is the same quantity in Å of SiO₂. The electrode's imperfect screening is included. A small part of that, the Fermi level's rise within its bands, was worked out from its levels outside the program. Here t counts from 1.36 Å above the electrode's highest atom. Our DFT code's own output counts t from the input's dielectric_boundary, midway between the two sides, and lacks that small part, so it prints another value.", "with_relaxed_ions": {"method": "r²SCAN+rVV10, on 7×2 k-points with 0.15 eV of Gaussian smearing. A charged sheet over the film draws in 3×10¹² electrons per cm², and the values come from a straight line through the potential's change in the film. The ions relax in its field, at 0 K, with the film free along its normal and in shear but clamped in its plane. Constant forces cancel those that the first relaxation left.", "program": "Our DFT code (PAW, 500 eV)", "known_error": "The permittivity was a median of 4% from measurements at room temperature, on 39 crystals, but four of the five measured above 30 came out 18 to 110% too high. The inverse capacitance failed its check, and in trials on about 40 stacks a thicker film, a tighter relaxation or an electrode's finer k-mesh moved it by up to 0.8 m²/F, but for one that then fell into another structure.", "errors_from_the_lines_bend_and_any_leak_alone": {"permittivity": 0.02, "inverse_capacitance_m2_per_F": 0.05}, "static_permittivity": 6.41, "inverse_interface_capacitance_m2_per_F": -3.5, "added_oxide_thickness_A": -1.2}, "with_frozen_ions": {"method": "r²SCAN+rVV10, on 7×2 k-points with 0.15 eV of Gaussian smearing. A charged sheet over the film draws in 3×10¹² electrons per cm², and the values come from a straight line through the potential's change in the film. The ions are frozen.", "program": "Our DFT code (PAW, 500 eV)", "known_error": "The permittivity was 5% too high on average, against 36 measured crystals. This inverse capacitance wasn't compared with measurements. A k-mesh twice as fine moved it by up to 0.3 m²/F on ten electrodes. VASP repeated it within 0.5 on five of the six stacks that had a value in both codes.", "errors_from_the_lines_bend_and_any_leak_alone": {"permittivity": 0.001, "inverse_capacitance_m2_per_F": 0.04}, "electronic_permittivity": 2.18, "inverse_interface_capacitance_m2_per_F": 1.3, "added_oxide_thickness_A": 0.4}, "bulk_crystal": {"method": "The dielectric response of the film's bulk crystal in r²SCAN+rVV10, along the film's normal, at 0 K and in a fixed cell", "program": "our DFT code", "known_error": "Against measurements, the electronic value was 5% too high on average (41 crystals). The static one was a median of 5% off (43), but up to 60% too high where a mode is soft, and over three times too high in rutile.", "pressure_at_this_lattice_GPa": -0.4, "static_permittivity": 6.49, "electronic_permittivity": 2.18}, "structure": {"about": "As relaxed above. The first 99 atoms are the film's.", "cell_in_the_plane_A": [[4.083, 0.0], [0.0, 17.322]], "symbols": "Sr F F Sr F F Sr F F Sr F F Sr F F Sr F F Sr F F Sr F F Sr F F Sr F F Sr F F Sr F F Sr F F Sr F F Sr F F Sr F F Sr F F Sr F F Sr F F Sr F F Sr F F Sr F F Sr F F Sr F F Sr F F Sr F F Sr F F Sr F F Sr F F Sr F F Sr F F Sr F F Sr F F Mo N Mo Mo N Mo Mo N Mo Mo N Mo Mo N Mo Mo N Mo Mo N Mo Mo N Mo Mo N Mo Mo N Mo Mo N Mo Mo N Mo Mo N Mo Mo N Mo Mo N Mo Mo N Mo Mo N Mo Mo N Mo Mo N Mo Mo N Mo Mo N Mo Mo N Mo Mo N Mo Mo N Mo", "positions_A": "4.09 17.31 39.23; 2.05 1.35 39.36; 2.05 4.40 39.36; 2.05 2.87 37.41; 0.01 4.32 37.32; 0.01 1.43 37.32; 4.09 -0.01 35.27; 2.05 1.43 35.32; 2.05 4.32 35.32; 2.05 2.87 33.28; 0.01 4.32 33.27; 0.01 1.43 33.26; 0.01 -0.01 31.22; 2.05 1.43 31.24; 2.05 4.32 31.24; 2.05 2.87 29.21; 0.01 4.31 29.21; 0.01 1.43 29.20; 0.01 -0.02 27.16; 2.05 1.42 27.18; 2.05 4.32 27.18; 2.05 2.87 25.15; 0.01 4.31 25.16; 0.01 1.43 25.14; 4.09 -0.01 23.10; 2.05 1.43 23.13; 2.05 4.34 23.13; 2.05 2.93 21.07; 4.09 4.37 21.07; 4.09 1.52 21.21; 4.09 0.11 19.19; 2.05 1.33 19.36; 2.05 4.27 18.82; 4.09 5.76 39.23; 2.05 7.12 39.36; 2.05 10.18 39.36; 2.05 8.65 37.41; 0.01 10.09 37.32; 0.01 7.21 37.32; 4.09 5.76 35.28; 2.05 7.21 35.32; 2.05 10.09 35.32; 2.05 8.65 33.28; 0.01 10.09 33.26; 0.01 7.21 33.27; 0.01 5.76 31.24; 2.05 7.21 31.24; 2.05 10.10 31.24; 2.05 8.66 29.21; 0.01 10.10 29.20; 0.01 7.22 29.21; 0.01 5.77 27.19; 2.05 7.21 27.19; 2.05 10.11 27.18; 2.05 8.67 25.15; 0.01 10.11 25.15; 0.01 7.22 25.17; 4.09 5.77 23.16; 2.05 7.20 23.14; 2.05 10.12 23.15; 2.05 8.61 21.08; 4.09 10.03 21.21; 0.01 7.17 21.10; 4.09 5.78 19.11; 2.05 7.23 18.95; 2.05 10.22 19.36; 4.09 11.54 39.23; 2.05 12.90 39.35; 2.05 15.95 39.35; 2.05 14.42 37.40; 0.01 15.86 37.31; 0.01 12.98 37.31; 4.09 11.54 35.28; 2.05 12.98 35.31; 2.05 15.87 35.31; 2.05 14.42 33.27; 0.01 15.86 33.26; 0.01 12.98 33.26; 0.01 11.54 31.23; 2.05 12.98 31.22; 2.05 15.87 31.22; 2.05 14.43 29.18; 0.01 15.86 29.19; 0.01 12.99 29.19; 0.01 11.55 27.16; 2.05 12.99 27.13; 2.05 15.86 27.13; 2.05 14.43 25.06; 0.01 15.86 25.10; 0.01 13.00 25.10; 4.09 11.55 23.10; 2.05 13.01 22.97; 2.05 15.85 22.97; 2.05 14.43 20.86; 0.01 15.84 20.98; 0.01 13.02 20.98; 4.09 11.43 19.19; 2.05 12.86 18.70; 2.05 16.02 18.69; 0.01 12.48 6.33; 2.05 12.29 6.00; 2.05 10.17 6.34; 0.01 14.52 8.10; 0.01 12.34 8.34; 2.05 12.27 8.21; 2.05 14.53 10.37; 0.01 14.50 10.24; 0.01 12.34 10.49; 2.05 12.33 12.19; 2.05 14.49 12.50; 0.01 10.13 12.32; 0.01 12.31 14.49; 2.05 12.31 14.31; 2.05 10.17 14.65; 0.01 14.48 16.25; 4.09 12.33 16.64; 2.05 12.37 16.40; 0.01 8.15 6.33; 2.05 7.96 6.00; 2.05 5.84 6.34; 0.01 10.19 8.10; 0.01 8.01 8.34; 2.05 7.94 8.21; 2.05 10.20 10.35; 0.01 10.17 10.22; 0.01 8.00 10.48; 2.05 8.01 12.18; 2.05 10.17 12.47; 0.01 5.81 12.30; 0.01 8.06 14.45; 2.05 8.02 14.30; 2.05 5.82 14.56; 0.01 10.09 16.24; 0.01 7.96 16.66; 2.05 7.90 16.36; 0.01 3.82 6.33; 2.05 3.63 6.00; 2.05 1.51 6.34; 0.01 5.86 8.10; 0.01 3.68 8.34; 2.05 3.61 8.21; 2.05 5.87 10.33; 0.01 5.83 10.22; 0.01 3.67 10.48; 2.05 3.66 12.18; 2.05 5.83 12.44; 0.01 1.49 12.33; 0.01 3.61 14.46; 2.05 3.64 14.31; 2.05 1.49 14.67; 0.01 5.84 16.09; 0.01 3.70 16.65; 2.05 3.75 16.39; 0.01 16.81 6.33; 2.05 16.62 6.00; 2.05 14.50 6.34; 0.01 1.53 8.10; 0.01 16.68 8.34; 2.05 16.60 8.21; 2.05 1.53 10.36; 0.01 1.50 10.23; 0.01 16.67 10.49; 2.05 16.66 12.19; 2.05 1.49 12.48; 0.01 14.47 12.34; 0.01 16.68 14.49; 2.05 16.67 14.31; 2.05 14.49 14.67; 0.01 1.56 16.25; 0.01 16.64 16.64; 2.05 16.58 16.40"}, "run_times": ["structure search with the learned potential PET-MAD and D3 (171 atoms): 257 s on 16 vCPUs (AMD EPYC).", "r²SCAN+rVV10 relaxation of the stack in our DFT code (171 atoms): 1,140 s on 16 vCPUs (AMD EPYC).", "r²SCAN+rVV10 gating of the stack with frozen ions in our DFT code (171 atoms): 920 s on 32 vCPUs (AMD EPYC).", "r²SCAN+rVV10 gating of the stack with relaxed ions in our DFT code (171 atoms): 4,882 s on 60 vCPUs (Intel Xeon).", "r²SCAN+rVV10 dielectric response of the bulk crystal in our DFT code (3 atoms): 11 s on 16 vCPUs (AMD EPYC)."]}